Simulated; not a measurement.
{"formula": "La3Ga2Si3", "space_group": "Cmcm", "property": "orbital make-up of the electronic states", "method": {"name": "r²SCAN, with Löwdin's projections of the states", "program": "our DFT code", "known_error": "In our tests on 61 crystals, our DFT code and VASP agreed within 0.05 eV on a centre and 1 point on a share nine times in ten, but another choice of orbitals often changes a share by 10 to 60% of itself, and typically moves a centre by 0.1 eV, or by 0.3 for an early metal's d and 0.7 for a metal's p."}, "notes": ["Our DFT code projects the states on free atoms' orbitals, made orthogonal by Löwdin's method, and our own script averages over energy, so counts and shares are approximate.", "A shell's centre is the mean energy of the middle 80% of its filled states, over all its element's atoms, and its marks are the means around their 10% and 90% points. Its count includes its share of the bonds, so a formally empty shell has one too.", "Energies are from the Fermi level, and states are counted down to −12 eV, or −17 for La 5d, Ga 4s, Ga 4p and Si 3p. A shell may have gaps between its marks, so its centre is a mean and needn't be a level. Weight in a distant band can pull a mark far out, and the centre too.", "Densities of states are of both spins, and are converged to about 5%, except beside narrow peaks and in dips. Those at the Fermi level are averaged over about 0.1 eV, so beside a steep edge they take in its tail.", "The rest of the states lies in shells that aren't named, such as most elements' outer s, or in no orbital, as between the atoms. Most metals' empty p shells aren't projected on, so their neighbours' counts and shares take in part of that weight.", "The d shell of La is wide enough to take in part of the neighbours' states, so its weight in the filled states and at the Fermi level can be too high.", "The f shell of La is empty in the free atom, so its count is mixed in from other states, and its weight in the filled states and at the Fermi level depends much on the projection."], "caution": "The crystal's structure or ground state is in some doubt; see the notes after the results.", "structure": {"cell": {"a": 4.217, "b": 11.411, "c": 15.733}, "sites": [["La", "4c", 0, 0.044, 0.25], ["La", "8f", 0, 0.3485, 0.0912], ["Ga", "8f", 0, 0.3613, 0.6187], ["Si", "4c", 0, 0.7651, 0.25], ["Si", "8f", 0, 0.0653, 0.0567]], "relaxed_in": "r²SCAN", "starting_structure": "a calculated one from the Alexandria database"}, "values": {"filled_shells": {"La 5d": {"electrons_per_atom": 2.2, "centre_eV": -2.07, "lower_mark_eV": -7.2, "upper_mark_eV": -0.3}, "La 4f": {"electrons_per_atom": 0.1, "centre_eV": -1.61, "lower_mark_eV": -5.3, "upper_mark_eV": -0.2}, "Ga 4s": {"electrons_per_atom": 1.0, "centre_eV": -7.18, "lower_mark_eV": -9.7, "upper_mark_eV": -3.3}, "Ga 4p": {"electrons_per_atom": 2.2, "centre_eV": -3.12, "lower_mark_eV": -8.2, "upper_mark_eV": -0.7}, "Si 3p": {"electrons_per_atom": 2.8, "centre_eV": -2.99, "lower_mark_eV": -6.9, "upper_mark_eV": -1.0}}, "states_at_the_fermi_level_per_eV_per_atom": 0.45, "mean_states_per_eV_per_atom_in_ranges_from_the_fermi_level": {"−1.5 to 0 eV": 0.54, "−0.3 to 0 eV": 0.48, "0 to 0.3 eV": 0.43, "0 to 1.5 eV": 0.56}, "shares_at_the_fermi_level_percent": {"La 5d": 52, "Si 3p": 16, "Ga 4p": 12, "La 4f": 7, "Ga 4s": 3, "the rest": 9}, "states_at_the_fermi_level_per_eV_per_atom_of_its_element": {"La 5d": 0.63, "La 4f": 0.087, "Ga 4s": 0.05, "Ga 4p": 0.21, "Si 3p": 0.19}}, "ground_state": {"method": "r²SCAN", "program": "our DFT code", "energy_above_hull_meV_per_atom": 75, "magnetic_order": "ferromagnetic", "kind_of_order_is_decided_in_this_method": false}, "notes_on_the_results": {"notes": ["Within 1.5 eV of the Fermi level the density of states, per eV and atom and averaged over about 0.1 eV, is highest (0.79) at the upper end of that range. Within 1.5 eV of the Fermi level it is lowest (0.39) at −1.35 eV.", "The remaining notes are on the crystal's structure and ground state.", "The magnetic order is undecided, since a rougher run with opposed spins, which are slight within the atomic spheres, ended near or below parallel spins and wasn't followed up. DFT often gives a metal weak moments that the real one lacks, so this one's may not be real."]}, "run_times": {"this_property": ["Our DFT code, r²SCAN single point with density of states (16 atoms, 243 k-points, 1,445-point k-mesh for the density of states, spin-polarised): 2.5 min on 16 vCPUs (AMD EPYC)."]}}